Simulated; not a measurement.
{"formula": "MnInSn2Se5", "space_group": "Cmc2_1", "property": "Mössbauer parameters", "of": {"nucleus": "119Sn"}, "method": {"name": "r²SCAN+rVV10", "program": "dft", "known_error": "In our tests its isomer shifts missed 27 measured ones by 0.12 mm/s on average, and its splittings were typically a quarter off, and too large for tin(II)."}, "notes": ["The parameters are for atoms at rest. Velocities are for the γ ray of 23.87 keV. The splitting has the sign of eQVzz, for the excited level's tabulated quadrupole moment Q of −132 mb (Stone, IAEA, INDC(NDS)-0833, 2021). A site's number counts its element's sites in the structure's order.", "The hyperfine field rests on the calculated magnetic order, leaves out its orbital and dipolar parts, and isn't given as a value. At Sb in Pd₂MnSb it was 15% too large (Phys. Rev. C 13, OSTI 7362589).", "The isomer shift is against CaSnO₃ or SnO₂, from the density at the nucleus by a straight line that is fitted to the measured shifts of 27 sites. How well it ranks similar crystals hasn't been tested.", "Spin–orbit coupling is left out, which can move the gradients at and beside In and Sn. In our tests it moved some heavy elements' by next to nothing, and Bi's in Bi₂Se₃ by over half.", "The gradients are those of the magnetic state, whose order, uneven filling of the orbitals or slight distortion can give a site a gradient or an asymmetry that the structure's symmetry forbids.", "Where the asymmetry is near 1, the signs and Vzz's axis say little.", "The remaining notes are on the crystal's structure and ground state.", "Without a U, r²SCAN+rVV10 can turn an insulating sulfide or selenide with moments into a metal, as r²SCAN did GaV₄S₈ in our tests, though most such metals had no gap in HSE06 either.", "r²SCAN+rVV10 can give a metal moments that are too large, or that the real one lacks, and can choose the wrong order."], "values": {"sites": {"Sn1": {"isomer_shift_mm_per_s": 3.48, "quadrupole_splitting_mm_per_s": -1.19, "Vzz_1e21_V_per_m2": 12.6, "asymmetry": 0.93, "Vzz_axis": "at 82° to its shortest bond (to Se)", "contact_hyperfine_field_T": null}, "Sn2": {"isomer_shift_mm_per_s": 3.31, "quadrupole_splitting_mm_per_s": 1.21, "Vzz_1e21_V_per_m2": -13.0, "asymmetry": 0.9, "Vzz_axis": "at 48° to its shortest bond (to Se)", "contact_hyperfine_field_T": null}}, "mean_isomer_shift_mm_per_s": 3.39}, "structure": {"cell": {"a": 3.887, "b": 19.198, "c": 12.752}, "sites": [["Mn", "4a", 0, 0.2254, 0], ["In", "4a", 0, 0.4279, 0.4377], ["Sn", "4a", 0, 0.0987, 0.2608], ["Sn", "4a", 0, 0.1367, 0.6375], ["Se", "4a", 0, 0.0354, 0.0564], ["Se", "4a", 0, 0.2846, 0.6318], ["Se", "4a", 0, 0.3002, 0.3717], ["Se", "4a", 0, 0.3592, 0.9887], ["Se", "4a", 0, 0.4966, 0.2643]], "relaxed_in": "r²SCAN+rVV10", "starting_structure": "a calculated one from the Alexandria database"}, "ground_state": {"method": "r²SCAN+rVV10", "program": "dft", "energy_above_hull_meV_per_atom": 69, "magnetic_order": "ferromagnetic"}, "notes_on_the_results": {"notes": ["At Sn1 the calculation gives a contact hyperfine field of −31.4 T, counted as positive along the crystal's net spin moment.", "At Sn2 the calculation gives a contact hyperfine field of −34.9 T, counted as positive along the crystal's net spin moment.", "By Löwdin's projections, Sn1's valence shell holds 1.85 s and 1.73 p electrons, of which the p orbital along the axis of Vzz holds 0.51 electrons, and the two across it 0.61 each on average; Sn2's valence shell holds 1.81 s and 1.81 p electrons, of which the p orbital along the axis of Vzz holds 0.72 electrons, and the two across it 0.55 each on average. These counts move charge from anions to cations, so they compare only between sites with like neighbours, and to about 0.03 electron. In our tests an imbalance of under 0.2 electron followed the gradient poorly. In a few test crystals an s electron was worth about +3.6 mm/s of shift, and a p electron −0.4."]}, "run_times": {"this_property": ["r²SCAN+rVV10 single point with electric field gradients, 2 runs (18 atoms, spin-polarised): 2.8 min (180 k-points) and 4.6 min (540 k-points) on 16 vCPUs (AMD EPYC).", "r²SCAN+rVV10 single point (18 atoms, 240 k-points, spin-polarised): 3.3 min on 16 vCPUs (AMD EPYC).", "Together these used 2.9 vCPU-hours."]}}